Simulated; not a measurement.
{"formula": "Hf3Cu2", "space_group": "I4/mmm", "property": "orbital make-up of the electronic states", "method": {"name": "r²SCAN, with Löwdin's projections of the states", "program": "our DFT code", "known_error": "In our tests on 61 crystals, our DFT code and VASP agreed within 0.05 eV on a centre and 1 point on a share nine times in ten, but another choice of orbitals often changes a share by 10 to 60% of itself, and typically moves a centre by 0.1 eV, or by 0.3 for an early metal's d and 0.7 for a metal's p."}, "notes": ["Our DFT code projects the states on free atoms' orbitals, made orthogonal by Löwdin's method, and our own script averages over energy, so counts and shares are approximate.", "A shell's centre is the mean energy of the middle 80% of its filled states, over all its element's atoms, and its marks are the means around their 10% and 90% points. Its count includes its share of the bonds, so a formally empty shell has one too.", "Energies are from the Fermi level, and states are counted down to −12 eV, or −17 for Hf 5d. A shell may have gaps between its marks, so its centre is a mean and needn't be a level. Weight in a distant band can pull a mark far out, and the centre too.", "Densities of states are of both spins, and are converged to about 5%, except beside narrow peaks and in dips. Those at the Fermi level are averaged over about 0.1 eV, so beside a steep edge they take in its tail.", "The rest of the states lies in shells that aren't named, such as most elements' outer s, or in no orbital, as between the atoms. Most metals' empty p shells aren't projected on, so their neighbours' counts and shares take in part of that weight.", "These states are calculated without spin–orbit coupling, which would split Hf 5d."], "structure": {"cell": {"a": 3.228, "c": 17.074}, "sites": [["Hf", "2a", 0, 0, 0], ["Hf", "4e", 0, 0, 0.3766], ["Cu", "4e", 0, 0, 0.2143]], "relaxed_in": "r²SCAN", "starting_structure": "a calculated one from the Alexandria database"}, "values": {"filled_shells": {"Hf 5d": {"electrons_per_atom": 3.1, "centre_eV": -1.79, "lower_mark_eV": -4.3, "upper_mark_eV": -0.3}, "Cu 3d": {"electrons_per_atom": 9.7, "centre_eV": -3.55, "lower_mark_eV": -4.5, "upper_mark_eV": -2.6}}, "states_at_the_fermi_level_per_eV_per_atom": 0.66, "mean_states_per_eV_per_atom_in_ranges_from_the_fermi_level": {"−1.5 to 0 eV": 0.75, "−0.3 to 0 eV": 0.73, "0 to 0.3 eV": 0.74, "0 to 1.5 eV": 0.5}, "shares_at_the_fermi_level_percent": {"Hf 5d": 70, "Cu 3d": 3, "the rest": 26}, "states_at_the_fermi_level_per_eV_per_atom_of_its_element": {"Hf 5d": 0.77, "Cu 3d": 0.058}}, "ground_state": {"method": "r²SCAN", "program": "our DFT code", "energy_above_hull_meV_per_atom": 73, "magnetic_order": "none"}, "notes_on_the_results": {"notes": ["Within 1.5 eV of the Fermi level the density of states, per eV and atom and averaged over about 0.1 eV, is highest (1.15) at the upper end of that range. Within 1.5 eV of the Fermi level it is lowest (0.32) at +1.15 eV."]}, "run_times": {"this_property": ["Our DFT code, r²SCAN single point with density of states (5 atoms, 11×11×11 k-mesh, 21×21×21 k-mesh for the density of states): 33 s on 16 vCPUs (Intel Xeon)."]}}